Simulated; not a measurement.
{"material": "amorphous SiO₂/largely crystalline HfO₂ with an oxide layer of 75% Ta and 25% Gd", "family": "dipole layers between amorphous silica and largely crystalline hafnia", "design": {"dopant": "Gd", "codopant": "Ta", "share": 75}, "added_cations_1e14_per_cm2": {"Gd": 1.81, "Ta": 5.44}, "method": "Learned potentials made this structure. NEP89 quenched the two films, and PET-MAD relaxed them, and then, with every mass set to 25 u, melted the middle of the stack at 5000 K, held it at 3200 K for 4.5 ps, cooled it to 1400 K in 9 ps and then to 100 K, and relaxed it. r²SCAN in VASP at 420 eV (PAW, Γ point, dipole correction) then relaxed it for up to 12 steps, towards 0.12 eV/Å. Atoms tagged 0 stayed where the potentials put them, and those tagged 2 moved as one body. A threshold shift is the vacuum step of a blank, which is the same stack with a layer of HfO₂, less this stack's. The learned potential is poor for open 4f shells, so it melted Y in place of Gd, and only the DFT relaxation tells the two apart. There Gd is trivalent, with its 4f electrons held in the core, so their levels are left out of the gap. Our DFT code has no PAW file of Eu, Gd or Yb with 4f in the core, so VASP calculated these cells. The undoped ones are our DFT code's.", "check_against_measurements": "This method missed its check: for six elements, differences between mean shifts were 0.32 V off, where 0.25 was allowed and predicting no change gives 0.44. That supports a large change's direction, and not its size. The other quantities are unchecked. Measured with Gd alone, in other stacks: about −0.35 V from a cap of unknown dose, though +0.11 V without the gate's silicon overlayer (Caraveo-Frescas et al., Applied Physics Letters, 2012).", "limits": "There is no silicon channel, gate metal or fixed charge, and the layer was put at the interface by hand. The potentials have no explicit long-range electrostatics. PET-MAD's energies favour large dipoles more than r²SCAN's do, so it probably exaggerates differences between layers. The slab's free faces can set its gap. The melt's height is fixed by an assumed volume for each oxide, which the added thickness mostly repeats.", "note": "This is one small glass. Its step scatters from glass to glass by 0.6 to 1.2 V, depending on the layer, so only the mean of many is a prediction. A state's shares are of its weight inside VASP's PAW spheres, and another division would give other shares.", "zero_of_the_shifts": "The blank only adds HfO₂ to HfO₂, which should shift nothing, yet its vacuum step lies 0.26 ± 0.05 V from that of the stack with no layer, for an unknown cause. So the zero of these shifts is unsure by about that much, and those from the blank were mostly more negative than the measured ones. This layer's mean shift is negative from the blank and positive from the stack with no layer, so the calculation doesn't show which way it moves a threshold.", "threshold_shift_of_all_cells_V": {"mean": -0.2, "standard_error": 0.069, "cells": 125, "mean_from_the_stack_with_no_layer": 0.067}, "r2SCAN": {"vacuum_step_hafnia_less_silica_eV": -1.299, "slab_gap_eV": 4.003, "highest_filled_state_shares": {"O": 0.94, "Si": 0.0, "Hf": 0.06, "Ta": 0.0, "Gd": 0.0}, "lowest_empty_state_shares": {"O": 0.11, "Si": 0.0, "Hf": 0.17, "Ta": 0.71, "Gd": 0.01}, "threshold_shift_V": -0.066, "largest_force_left_eV_per_angstrom": 0.15, "dopants": {"Gd": {"effective_coordination_number": 4.63, "oxygen_bond_angstrom": 2.225, "share_of_its_oxygens_on_Si": 0.3, "share_of_its_oxygens_on_Hf": 0.5}, "Ta": {"effective_coordination_number": 4.75, "oxygen_bond_angstrom": 1.921, "share_of_its_oxygens_on_Si": 0.12, "share_of_its_oxygens_on_Hf": 0.58}}, "Si_O_Si_bridges": 45, "oxygens_on_one_Si": 6, "O_O_bonds": 0}, "structure_from_the_learned_potentials": {"cell_angstrom": [10.5, 10.5, 30.0], "elements": "O O O O O Si Si O Si Si Si Si O O O O O O Si O O O Si O Si Si O Si Si O O O O O O Si O O O O Si O O O O Si Si Si O O O Si Si Si O O O O O O O Si O O O Si O O Si Si O O Hf O O O Hf Hf O O O O Hf O O Hf O O Hf O Hf O O O Hf O O O O O Hf Hf O O O O O O O Hf O O O O O O O Hf Hf Hf Hf O O O O O Hf O O Hf Hf O O Hf Hf O O Hf Hf O Hf Hf O O O O O Ta Ta O Ta O O O O O O O Ta Ta O Ta O Gd O O O Gd O O", "tags": "00011101110100101100001110110011101000110001010010101100001001111000111112211211212111211122221112222112222221121112112221112222221211211211122111111111111111111111111111", "positions_angstrom": [[0.65, 7.372, 8.801], [7.923, 1.244, 9.029], [8.606, 9.774, 6.016], [2.006, 2.402, 13.728], [2.873, 9.579, 10.432], [7.844, 6.742, 10.145], [7.054, 9.508, 6.459], [6.502, 7.019, 10.965], [8.114, 2.833, 9.407], [6.06, 6.648, 12.454], [3.577, 5.791, 7.391], [3.932, 8.868, 13.175], [9.646, 9.429, 8.324], [1.666, 3.479, 5.464], [8.781, 8.023, 10.23], [0.365, 2.667, 7.563], [10.193, 4.326, 12.518], [2.383, 6.963, 10.866], [6.63, 6.561, 7.194], [2.725, 1.775, 7.086], [2.504, 6.864, 6.792], [7.392, 6.573, 8.639], [0.902, 1.316, 13.323], [1.155, 0.806, 11.766], [6.499, 3.531, 11.97], [6.426, 0.661, 8.767], [5.731, 0.5, 10.224], [9.938, 4.473, 10.924], [10.016, 9.482, 6.756], [9.395, 3.806, 5.692], [9.474, 3.064, 10.25], [8.688, 5.49, 10.704], [4.63, 10.234, 12.567], [0.58, 0.2, 6.573], [5.405, 2.325, 12.242], [1.262, 1.297, 7.576], [8.175, 3.65, 8.005], [7.003, 2.709, 5.765], [6.88, 3.374, 10.376], [3.076, 4.543, 11.398], [0.353, 3.848, 6.416], [1.536, 0.612, 9.004], [5.041, 6.431, 7.483], [3.43, 1.524, 10.829], [3.737, 4.37, 6.646], [2.0, 8.454, 11.202], [5.783, 1.675, 6.075], [3.136, 2.977, 6.081], [7.782, 3.323, 12.9], [4.432, 2.27, 5.348], [9.889, 1.922, 13.461], [7.929, 3.869, 6.418], [2.321, 5.437, 10.33], [2.166, 0.562, 10.507], [6.676, 9.743, 8.032], [6.801, 7.912, 6.29], [5.627, 1.62, 7.709], [6.175, 0.134, 5.633], [4.671, 7.449, 12.742], [0.434, 5.36, 7.033], [0.163, 8.031, 6.339], [10.144, 8.451, 9.518], [0.484, 8.88, 10.828], [8.366, 6.427, 18.896], [2.376, 8.716, 12.756], [0.928, 6.899, 7.245], [2.892, 5.455, 8.823], [7.207, 5.324, 6.308], [4.819, 0.984, 11.479], [9.273, 3.425, 13.56], [0.764, 4.98, 10.206], [0.811, 0.085, 14.436], [10.258, 2.394, 19.436], [1.53, 0.119, 22.64], [10.275, 8.224, 24.65], [3.389, 9.163, 20.767], [6.773, 7.731, 19.497], [3.278, 1.536, 23.123], [6.718, 9.24, 20.872], [10.293, 3.905, 20.861], [6.779, 0.166, 24.594], [8.327, 8.934, 18.904], [10.276, 6.784, 23.126], [2.997, 3.087, 17.145], [3.158, 3.908, 20.672], [8.631, 5.167, 20.502], [5.026, 7.899, 22.836], [3.35, 1.251, 20.965], [1.499, 10.166, 20.54], [10.189, 9.215, 20.476], [5.027, 9.372, 24.225], [8.538, 5.37, 22.64], [3.277, 0.166, 24.596], [8.524, 7.896, 22.838], [3.002, 2.378, 19.176], [6.288, 0.662, 18.577], [0.179, 5.881, 17.424], [6.773, 8.225, 24.652], [5.027, 2.65, 22.832], [6.778, 5.415, 24.595], [5.027, 4.122, 24.223], [1.488, 5.114, 20.542], [5.089, 8.891, 18.961], [10.28, 5.415, 24.6], [3.277, 5.417, 24.598], [3.278, 8.226, 24.65], [8.538, 0.119, 22.64], [1.529, 5.369, 22.64], [10.279, 0.164, 24.598], [10.087, 7.843, 18.774], [6.71, 3.638, 17.219], [8.528, 2.648, 22.838], [6.952, 6.523, 21.066], [10.258, 1.181, 21.07], [2.542, 5.807, 15.17], [1.526, 7.897, 22.839], [8.462, 9.592, 15.094], [1.979, 4.987, 17.232], [3.276, 6.787, 23.125], [6.775, 6.786, 23.126], [1.528, 9.372, 24.225], [2.351, 6.032, 18.876], [6.837, 4.05, 20.552], [3.235, 6.521, 21.028], [5.032, 0.123, 22.639], [10.279, 2.975, 24.647], [8.528, 9.37, 24.225], [6.776, 2.976, 24.649], [1.53, 2.647, 22.836], [1.53, 4.121, 24.225], [8.463, 10.336, 20.519], [3.28, 2.975, 24.649], [6.664, 1.344, 20.958], [4.952, 4.888, 20.555], [6.776, 1.538, 23.124], [10.35, 6.489, 20.694], [9.935, 1.328, 16.794], [8.531, 4.121, 24.224], [5.043, 10.49, 20.478], [8.769, 3.788, 18.837], [6.994, 2.624, 19.097], [10.279, 1.534, 23.123], [5.028, 5.372, 22.639], [4.94, 3.174, 19.054], [7.179, 7.299, 13.463], [8.297, 7.023, 16.229], [4.818, 3.827, 14.821], [5.131, 10.494, 17.33], [3.412, 7.723, 19.391], [5.079, 6.422, 19.267], [3.913, 7.034, 15.793], [3.889, 8.732, 14.793], [3.742, 0.478, 18.572], [5.021, 1.507, 16.318], [1.318, 3.711, 18.842], [8.591, 1.302, 19.162], [5.848, 5.001, 12.427], [4.113, 5.314, 17.023], [4.873, 3.552, 16.594], [7.261, 8.07, 15.236], [1.617, 8.453, 19.242], [10.078, 10.307, 15.879], [10.492, 8.981, 17.13], [3.147, 4.114, 13.439], [9.25, 4.063, 15.015], [5.704, 6.753, 15.485], [3.424, 7.885, 17.352], [8.707, 4.955, 16.854], [6.129, 9.178, 16.372], [1.339, 1.105, 19.131]]}, "structure_after_r2SCAN": {"cell_angstrom": [10.5, 10.5, 30.0], "elements": "O O O O O Si Si O Si Si Si Si O O O O O O Si O O O Si O Si Si O Si Si O O O O O O Si O O O O Si O O O O Si Si Si O O O Si Si Si O O O O O O O Si O O O Si O O Si Si O O Hf O O O Hf Hf O O O O Hf O O Hf O O Hf O Hf O O O Hf O O O O O Hf Hf O O O O O O O Hf O O O O O O O Hf Hf Hf Hf O O O O O Hf O O Hf Hf O O Hf Hf O O Hf Hf O Hf Hf O O O O O Ta Ta O Ta O O O O O O O Ta Ta O Ta O Gd O O O Gd O O", "tags": "00011101110100101100001110110011101000110001010010101100001001111000111112211211212111211122221112222112222221121112112221112222221211211211122111111111111111111111111111", "positions_angstrom": [[0.65, 7.372, 8.801], [7.923, 1.244, 9.029], [8.606, 9.774, 6.016], [2.151, 2.243, 13.665], [2.905, 9.49, 10.371], [7.882, 6.715, 10.13], [7.054, 9.508, 6.459], [6.521, 6.914, 10.946], [8.141, 2.819, 9.39], [6.191, 6.537, 12.46], [3.577, 5.791, 7.391], [4.054, 8.774, 13.219], [9.646, 9.429, 8.324], [1.666, 3.479, 5.464], [8.79, 8.016, 10.236], [0.365, 2.667, 7.563], [10.205, 4.198, 12.467], [2.428, 6.889, 10.918], [6.63, 6.561, 7.194], [2.725, 1.775, 7.086], [2.504, 6.864, 6.792], [7.392, 6.573, 8.639], [1.038, 1.159, 13.292], [1.229, 0.663, 11.739], [6.58, 3.423, 11.986], [6.426, 0.661, 8.767], [5.774, 0.443, 10.23], [9.986, 4.424, 10.886], [10.016, 9.482, 6.756], [9.395, 3.806, 5.692], [9.522, 3.026, 10.195], [8.756, 5.465, 10.657], [4.718, 10.146, 12.573], [0.58, 0.2, 6.573], [5.415, 2.268, 12.225], [1.262, 1.297, 7.576], [8.175, 3.65, 8.005], [7.003, 2.709, 5.765], [6.928, 3.333, 10.392], [3.207, 4.462, 11.325], [0.353, 3.848, 6.416], [1.536, 0.612, 9.004], [5.041, 6.431, 7.483], [3.479, 1.431, 10.824], [3.737, 4.37, 6.646], [2.058, 8.389, 11.21], [5.783, 1.675, 6.075], [3.136, 2.977, 6.081], [7.852, 3.1, 12.896], [4.432, 2.27, 5.348], [10.013, 1.722, 13.387], [7.929, 3.869, 6.418], [2.383, 5.382, 10.34], [2.218, 0.479, 10.468], [6.676, 9.743, 8.032], [6.801, 7.912, 6.29], [5.627, 1.62, 7.709], [6.175, 0.134, 5.633], [4.816, 7.338, 12.832], [0.434, 5.36, 7.033], [0.163, 8.031, 6.339], [10.159, 8.452, 9.53], [0.528, 8.803, 10.855], [8.748, 5.998, 18.794], [2.512, 8.642, 12.752], [0.928, 6.899, 7.245], [2.892, 5.455, 8.823], [7.207, 5.324, 6.308], [4.861, 0.893, 11.483], [9.375, 3.211, 13.482], [0.831, 4.929, 10.219], [1.044, -0.063, 14.418], [10.599, 1.913, 19.204], [1.922, -0.368, 22.47], [10.666, 7.737, 24.48], [3.778, 8.724, 20.636], [7.158, 7.303, 19.365], [3.669, 1.049, 22.954], [7.104, 8.801, 20.72], [10.66, 3.438, 20.68], [7.171, -0.321, 24.425], [8.716, 8.493, 18.77], [10.667, 6.297, 22.957], [3.359, 2.726, 17.03], [3.497, 3.456, 20.524], [8.996, 4.701, 20.367], [5.418, 7.412, 22.666], [3.747, 0.804, 20.809], [1.891, 9.724, 20.386], [10.584, 8.772, 20.316], [5.419, 8.885, 24.055], [8.93, 4.883, 22.471], [3.669, -0.321, 24.426], [8.916, 7.409, 22.669], [3.35, 1.967, 19.04], [6.574, 0.271, 18.438], [0.566, 5.59, 17.37], [7.165, 7.738, 24.483], [5.418, 2.163, 22.663], [7.17, 4.928, 24.426], [5.419, 3.634, 24.054], [1.821, 4.638, 20.394], [5.469, 8.455, 18.832], [10.672, 4.928, 24.43], [3.669, 4.93, 24.428], [3.67, 7.739, 24.481], [8.93, -0.368, 22.471], [1.921, 4.882, 22.471], [10.671, -0.323, 24.428], [10.489, 7.411, 18.629], [7.055, 3.249, 17.12], [8.919, 2.16, 22.668], [7.345, 6.082, 20.914], [10.637, 0.721, 20.889], [2.859, 5.507, 15.023], [1.918, 7.41, 22.67], [8.834, 9.346, 15.114], [2.345, 4.615, 17.12], [3.667, 6.3, 22.956], [7.166, 6.299, 22.957], [1.919, 8.884, 24.056], [2.754, 5.57, 18.77], [7.186, 3.619, 20.411], [3.656, 6.05, 20.888], [5.424, -0.364, 22.47], [10.671, 2.488, 24.478], [8.919, 8.883, 24.056], [7.167, 2.489, 24.479], [1.922, 2.16, 22.666], [1.921, 3.634, 24.055], [8.859, 9.873, 20.374], [3.671, 2.488, 24.48], [7.019, 0.896, 20.817], [5.297, 4.437, 20.401], [7.168, 1.05, 22.955], [10.731, 6.026, 20.569], [10.352, 1.084, 16.931], [8.922, 3.634, 24.055], [5.431, 10.047, 20.332], [9.101, 3.343, 18.723], [7.329, 2.19, 18.981], [10.67, 1.047, 22.954], [5.42, 4.885, 22.469], [5.285, 2.765, 18.917], [7.434, 7.141, 13.339], [8.623, 6.729, 16.163], [5.207, 3.485, 14.698], [5.39, 10.122, 17.178], [3.811, 7.278, 19.276], [5.481, 5.97, 19.123], [4.215, 6.751, 15.627], [4.063, 8.611, 14.838], [4.034, 0.037, 18.434], [5.341, 1.157, 16.188], [1.649, 3.292, 18.665], [8.9, 0.858, 19.059], [5.96, 4.894, 12.459], [4.43, 4.969, 16.839], [5.229, 3.198, 16.469], [7.624, 7.811, 15.151], [1.998, 7.999, 19.126], [10.421, 10.075, 15.919], [10.897, 8.676, 17.042], [3.461, 3.851, 13.33], [9.45, 3.788, 14.95], [6.009, 6.479, 15.312], [3.772, 7.494, 17.251], [9.01, 4.636, 16.823], [6.461, 8.83, 16.256], [1.727, 0.687, 19.011]]}, "run_times": ["melt and quench of 2 cells with the learned potential PET-MAD, 64 runs (170 atoms): 2,797 to 6,468 s each on 4 vCPUs (AMD EPYC, Intel Xeon).", "r²SCAN relaxation in VASP, 127 runs (170 atoms): 1,144 to 11,300 s each on 16 vCPUs (AMD EPYC, Intel Xeon).", "HSE06 single point in VASP, 4 runs (170 atoms): 1,618 to 2,633 s each on 16 vCPUs (AMD EPYC)."]}